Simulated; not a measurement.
{"formula": "MnSb2O6", "space_group": "C2/m", "property": "altermagnetism and spin splitting", "method": {"name": "r²SCAN+U (U = 1.7 eV on Mn)", "program": "dft", "known_error": "Its classing of a given order agreed with a second analysis for all 137 antiferromagnets in our tests, so it is as sure as the calculated order and structure."}, "notes": ["These values belong to the calculated collinear order, which may well not be the real one, and another order would have others.", "The values leave out spin–orbit coupling.", "The remaining notes are on the crystal's structure and ground state.", "r²SCAN+U can choose the wrong magnetic order, or give one to a crystal that really has none."], "caution": "The crystal's structure or ground state is in some doubt; see the notes after the results.", "values": {"is_altermagnet": false, "largest_spin_moment_within_a_sphere_μB": 4.04}, "measured": ["Measured on MnSb2O6 (trigonal chiral P321): ordered moment 4.6 μB (for Mn, 2.6 K, neutron powder diffraction).", "Measured on Mn(SbO3)2 (P321): ordered moment 4.12 μB (for Mn, 6 K, neutron powder diffraction)."], "structure": {"cell": {"a": 9.112, "b": 6.824, "c": 7.331, "beta": 110.65}, "sites": [["Mn", "4i", 0.3405, 0, 0.343], ["Sb", "2a", 0, 0, 0], ["Sb", "2c", 0, 0, 0.5], ["Sb", "4i", 0.3276, 0, 0.8224], ["O", "4g", 0, 0.3065, 0], ["O", "4i", 0.0927, 0, 0.2861], ["O", "4i", 0.2246, 0, 0.0223], ["O", "4i", 0.4336, 0, 0.6434], ["O", "8j", 0.1632, 0.1872, 0.659]], "relaxed_in": "r²SCAN+U (U = 1.7 eV on Mn)", "starting_structure": "a calculated one from the Materials Project"}, "ground_state": {"method": "r²SCAN+U", "program": "dft", "energy_above_hull_meV_per_atom": 60, "magnetic_order": "antiferromagnetic"}, "notes_on_the_results": {"notes": ["In the calculated order, spins are opposed in all of the Mn–Mn pairs at 3.00 Å. The real crystal's pattern can be another.", "It isn't an altermagnet, since a translation takes one spin's atoms to the other's, which makes the two spins' bands the same at every k-point. None of the orders that were searched is one.", "The remaining notes are on the crystal's structure and ground state.", "The crystal lies 60 meV per atom above another structure of this formula, a measured one (COD 1530956) in space group P321.", "The crystal comes out as a metal with its U, which suits insulators: a U favours moments, and an order of charges or orbitals that would open a gap can be missed."]}}